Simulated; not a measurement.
{"formula": "Pd8GaSn2", "space_group": "Immm", "property": "orbital make-up of the electronic states", "method": {"name": "r²SCAN, with Löwdin's projections of the states", "program": "our DFT code", "known_error": "In our tests on 61 crystals, our DFT code and VASP agreed within 0.05 eV on a centre and 1 point on a share nine times in ten, but another choice of orbitals often changes a share by 10 to 60% of itself, and typically moves a centre by 0.1 eV, or by 0.3 for an early metal's d and 0.7 for a metal's p."}, "notes": ["Our DFT code projects the states on free atoms' orbitals, made orthogonal by Löwdin's method, and our own script averages over energy, so counts and shares are approximate.", "A shell's centre is the mean energy of the middle 80% of its filled states, over all its element's atoms, and its marks are the means around their 10% and 90% points. Its count includes its share of the bonds, so a formally empty shell has one too.", "Energies are from the Fermi level, and states are counted down to −12 eV, or −17 for Ga 4s, Ga 4p, Sn 5s and Sn 5p. A shell may have gaps between its marks, so its centre is a mean and needn't be a level. Weight in a distant band can pull a mark far out, and the centre too.", "Densities of states are of both spins, and are converged to about 5%, except beside narrow peaks and in dips. Those at the Fermi level are averaged over about 0.1 eV, so beside a steep edge they take in its tail.", "The rest of the states lies in shells that aren't named, such as most elements' outer s, or in no orbital, as between the atoms. Most metals' empty p shells aren't projected on, so their neighbours' counts and shares take in part of that weight.", "These states are calculated without spin–orbit coupling, which would split Sn 5p."], "structure": {"cell": {"a": 4.126, "b": 7.349, "c": 11.8}, "sites": [["Pd", "4g", 0, 0.2964, 0], ["Pd", "4i", 0, 0, 0.1416], ["Pd", "8l", 0, 0.2355, 0.3415], ["Ga", "2b", 0, 0.5, 0.5], ["Sn", "4j", 0.5, 0, 0.3153]], "relaxed_in": "r²SCAN", "starting_structure": "a calculated one from the Alexandria database"}, "values": {"filled_shells": {"Pd 4d": {"electrons_per_atom": 9.4, "centre_eV": -2.85, "lower_mark_eV": -4.7, "upper_mark_eV": -1.2}, "Ga 4s": {"electrons_per_atom": 1.2, "centre_eV": -6.84, "lower_mark_eV": -8.1, "upper_mark_eV": -1.4}, "Ga 4p": {"electrons_per_atom": 2.0, "centre_eV": -3.79, "lower_mark_eV": -5.7, "upper_mark_eV": -0.9}, "Sn 5s": {"electrons_per_atom": 1.3, "centre_eV": -8.14, "lower_mark_eV": -9.5, "upper_mark_eV": -2.0}, "Sn 5p": {"electrons_per_atom": 2.5, "centre_eV": -3.91, "lower_mark_eV": -5.6, "upper_mark_eV": -0.8}}, "states_at_the_fermi_level_per_eV_per_atom": 0.29, "mean_states_per_eV_per_atom_in_ranges_from_the_fermi_level": {"−1.5 to 0 eV": 0.9, "−0.3 to 0 eV": 0.35, "0 to 0.3 eV": 0.28, "0 to 1.5 eV": 0.32}, "shares_at_the_fermi_level_percent": {"Pd 4d": 50, "Sn 5p": 20, "Ga 4p": 10, "Sn 5s": 4, "Ga 4s": 2, "the rest": 14}, "states_at_the_fermi_level_per_eV_per_atom_of_its_element": {"Pd 4d": 0.2, "Ga 4s": 0.071, "Ga 4p": 0.31, "Sn 5s": 0.072, "Sn 5p": 0.33}}, "ground_state": {"method": "r²SCAN", "program": "our DFT code", "energy_above_hull_meV_per_atom": 60, "magnetic_order": "none"}, "notes_on_the_results": {"notes": ["Within 1.5 eV of the Fermi level the density of states, per eV and atom and averaged over about 0.1 eV, is highest (1.99) at −1.45 eV. Within 1.5 eV of the Fermi level it is lowest (0.26) at +0.45 eV."]}, "run_times": {"this_property": ["Our DFT code, r²SCAN single point with density of states (11 atoms, 10×10×10 k-mesh, 18×18×18 k-mesh for the density of states): 2.6 min on 16 vCPUs (Intel Xeon)."]}}